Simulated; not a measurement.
{"formula": "Sc6AlBi2", "space_group": "P-62m", "property": "a calculation that gave no result", "of": {"calculation": "magnetocrystalline anisotropy", "settings": {"functional": "r2SCAN", "self-consistent": false}}, "method": {"name": "magnetocrystalline anisotropy, for the crystal as relaxed in r²SCAN", "program": "dft"}, "notes": ["The remaining notes are on the crystal's structure and ground state.", "r²SCAN can give a metal moments that are too large, or that the real one lacks, and can choose the wrong order."], "structure": {"cell": {"a": 7.686, "c": 4.253}, "sites": [["Sc", "3f", 0.3996, 0, 0], ["Sc", "3g", 0.7621, 0, 0.5], ["Al", "1a", 0, 0, 0], ["Bi", "2d", "1/3", "2/3", 0.5]], "relaxed_in": "r²SCAN", "starting_structure": "a calculated one from the Alexandria database"}, "ground_state": {"method": "r²SCAN", "program": "dft", "energy_above_hull_meV_per_atom": 16, "magnetic_order": "ferromagnetic"}, "notes_on_the_results": {"notes": ["The anisotropy is not settled, since the spins' response to spin–orbit coupling could not be solved."]}, "run_times": {"this_calculation": ["r²SCAN single point with force-theorem magnetic anisotropy, stopped by an error (9 atoms, 225 k-points, spin-polarised): 42 s on 16 vCPUs (AMD EPYC)."]}}